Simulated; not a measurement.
{"formula": "NdAlGe", "space_group": "I4_1md", "property": "relaxed structure and ground state", "method": {"name": "r²SCANh", "program": "our DFT code", "in_general": "The crystal is relaxed with density functional theory in our DFT code, a plane-wave PAW code, using r²SCANh, a hybrid of r²SCAN with a tenth of exact exchange, with spin. DFT starts from a learned potential's guess (PET-MAD or PET-OMat) where that lies near the starting structure, and from the starting structure too where the guess goes far. A few collinear magnetic orders are tried wherever a moment survives, and the relaxation keeps the starting symmetry unless such an order lowers it. All this is at 0 K, for perfectly ordered crystals, without zero-point energy, spin–orbit coupling, a Hubbard U or long-range dispersion forces. Here r²SCAN relaxes each crystal first and searches its magnetic orders. r²SCANh then relaxes it again on a coarser k-mesh, and its energy is corrected to the usual mesh by the change that r²SCAN shows between the two. That leaves an error of about 2 meV per atom in an insulator, and up to 20 in a metal. Where both functionals give a crystal no moments and a gap of over 0.15 eV, and r²SCAN shows that the coarser mesh displaces its structure, that is corrected in the same way.", "caveats": ["Holding 4f in the core can leave false steps in formation energy against La and Lu, which keep it in the valence. We haven't measured them in r²SCANh. A frozen 4f shell overstates the lanthanides' contraction. In our r²SCAN tests against measured cells, insulators' volumes were typically 2% too large with Pr or Nd and 1 to 2% too small with Dy to Tm, against 0.5% too large with Y, La or Lu.", "Our PAW files hold the 4f electrons of Nd in the core, as those of a trivalent ion, so its 4f moments and levels are left out unless a method treats that shell by name."]}, "notes": ["Nd is calculated as trivalent, with its 4f electrons held in the core, so their moment and levels are left out. Its PAW file is pslibrary's, regenerated by Quantum ESPRESSO 7.5's atomic code with an added f projector that was set by agreement with VASP.", "Holding 4f in the core can leave false steps in formation energy against La and Lu, which keep it in the valence. We haven't measured them in r²SCANh. A frozen 4f shell overstates the lanthanides' contraction. In our r²SCAN tests against measured cells, insulators' volumes were typically 2% too large with Pr or Nd and 1 to 2% too small with Dy to Tm, against 0.5% too large with Y, La or Lu."], "values": {"volume_Å3_per_atom": 22.16, "density_g_per_cm3": 6.09, "formation_energy_eV_per_atom": -0.817, "band_gap_eV": 0.0, "magnetic_order_without_4f_moments": "none"}, "structure": {"cell": {"a": 4.265, "c": 14.624}, "sites": [["Nd", "4a", 0, 0, 0], ["Al", "4a", 0, 0, 0.4163], ["Ge", "4a", 0, 0, 0.5824]], "relaxed_in": "r²SCANh", "starting_structure": "a calculated one from the Materials Project", "before_relaxation": {"space_group": "I4_1md", "cell": {"a": 4.268, "c": 14.655}, "sites": [["Nd", "4a", 0, 0, 0], ["Al", "4a", 0, 0, 0.416], ["Ge", "4a", 0, 0, 0.5821]]}}, "notes_on_the_results": {"notes": ["Relaxed NdAlGe: space group I4_1md, 6 atoms in the primitive cell, 22.16 Å³ per atom, 6.09 g/cm³", "Neighbours: Nd has 6 Al (2 at 3.23 and 4 at 3.25 Å) and 6 Ge at 3.25 Å. Al has 3 Ge (1 at 2.43 and 2 at 2.46 Å) and 6 Nd (2 at 3.23 and 4 at 3.25 Å). Ge has 3 Al (1 at 2.43 and 2 at 2.46 Å) and 6 Nd at 3.25 Å.", "Formation energy: −0.817 eV per atom, from double hcp Nd (space group P6_3/mmc), fcc Al (space group Fm-3m) and Ge (space group Fd-3m).", "Magnetism: no moments. Nd's 4f moment is left out, since its 4f electrons are held in the core. No lower state with moments came from a search in r²SCAN.", "r²SCAN had relaxed the crystal to 22.25 Å³ per atom.", "Band gap (r²SCANh): none, as the valence and conduction bands overlap, by at least 0.17 eV."]}, "run_times": {"this_calculation": ["Our DFT code, r²SCAN single point, 7 runs (6 atoms): from 5 s (147 k-points) to 11 s (800 k-points) on 4 vCPUs (AMD EPYC), summing to 58 s.", "Our DFT code, r²SCAN relaxation, 2 runs (6 atoms): 11 s (147 k-points, 5 steps) and 16 s (288 k-points, 4 steps) on 4 vCPUs (AMD EPYC).", "Our DFT code, r²SCANh relaxation (6 atoms, 147 k-points, 4 steps): 2.1 min on 16 vCPUs (AMD EPYC).", "Our DFT code, r²SCAN single point with band energies, 3 runs (6 atoms, 400 k-points): from 9 s (bands at 50 k-points) to 14 s (bands at 172 k-points) on 4 vCPUs (AMD EPYC), summing to 32 s.", "Our DFT code, r²SCAN single point with band energies (6 atoms, 400 k-points, bands at 547 k-points): 11 s on 16 vCPUs (AMD EPYC).", "Our DFT code, r²SCANh single point (6 atoms, 147 k-points): 59 s on 16 vCPUs (AMD EPYC).", "Our DFT code, r²SCANh single point with band energies (6 atoms, 147 k-points, bands at 9 k-points): 91 s on 16 vCPUs (AMD EPYC).", "Together these used 84 vCPU-minutes."]}}